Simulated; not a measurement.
{"material": "amorphous Ge₂₃Sb₁₁Se₄₂S₂₄", "nominal_atomic_percent": {"Ge": 23.0, "S": 24.0, "Sb": 11.0, "Se": 42.0}, "how_its_cells_were_made": "A learned potential (a NEP) cooled 6 melts of about 99 atoms (starting temperature 1200 K) at 0.7 K/ps, under 0.3 GPa, and another, PET-MAD, annealed them. VASP, in r²SCAN+rVV10 without spin, then relaxed each glass's atoms and volume at 0 K. The melts were cooled under a load, which was chosen to bring six trial glasses near their measured densities. So fast a quench leaves more disorder than a real glass has, and the composition may really crystallise or unmix.", "cells": 6, "density": {"method": "The volume that VASP's r²SCAN+rVV10 gave after the learned potential's quench.", "known_error": "It was about 4% under the measured density in 32 chalcogenide glasses and films.", "g_per_cm3": 3.97}, "thermal_conductivity": {"method": "Calculated by the harmonic theory of Allen and Feldman, in r²SCAN+rVV10 without spin, by our plane-wave PAW DFT code. That relaxed each cell's atoms again at its volume, to 0.003 eV/Å, and found its force constants by perturbation theory, at 300 eV and Γ. They were interpolated to 4×4×4 wavevectors, with the long-ranged forces of the Born charges. Those forces are left out in cell 6, where the filled and empty levels at that k-point, which may be a defect's, lie within 0.5 eV, and the levels there are smeared by 0.05 eV. A mode's diffusivity sums its couplings to the others by the heat flux, and we gave that sum's delta function a Gaussian's standard deviation of 0.45 to 0.5 meV, which is four spacings of the lower half of the modes. The modes have Bose–Einstein statistics, and the structure is frozen at every temperature. Anharmonicity, the long free paths of sound waves, any electrons' heat and a film's interfaces are left out.", "known_error": "It usually reads low, and it failed its check on changes. For about 35 chalcogenide glasses and films at room temperature, it gave a median of about 0.75 of the measured value, and 0.6 to 1.15 for eight in ten. Most bulk selenides read about 0.7, as did Ge₂Sb₂Te₅, the best-measured film, while one laboratory's films and two Te-rich glasses mostly read high. It followed the changes among bulk Ge–Ga–Se glasses, but among like tellurides it did worse than assuming none. Other temperatures are unchecked, and many such glasses soften or crystallise below 600 K.", "numerical_tests": "In tests on about ten chalcogenide cells, another k-point moved the value at 300 K by up to 4%, and the recommended 500 eV by about 1% at most. Leaving out the Born charges' forces lowered it by 2 to 6%. VASP's force constants, with our own sum, gave 7% more in one cell. Twice the atoms moved GeSe₂'s by −1 ± 3%.", "at_300_k_w_per_m_k": 0.15, "its_standard_error_over_the_cells": 0.003, "by_cell_at_300_k_w_per_m_k": {"1": 0.143, "2": 0.156, "3": 0.158, "4": 0.14, "5": 0.152, "6": 0.147}, "thermal_diffusivity_at_300_k_mm2_per_s": 0.115, "by_temperature_w_per_m_k": {"100 K": 0.131, "150 K": 0.141, "200 K": 0.146, "250 K": 0.148, "300 K": 0.15, "400 K": 0.151, "500 K": 0.152, "600 K": 0.152}}, "minimum_thermal_conductivity": {"method": "Cahill and Pohl's formula, for comparison, with the speeds of sound from Voigt's averages of VASP's r²SCAN+rVV10 elastic constants. For those a learned potential proposed how the ions follow a strain.", "known_error": "It reads high. For about 35 chalcogenides, the value at 300 K was a median 1.3 times the measured one, and 1.1 to 2.1 for eight in ten. Such cells' Young's moduli average about 14% under the measured ones, so the speeds are probably a little low.", "longitudinal_and_transverse_speeds_km_per_s": [2.34, 1.31], "at_300_k_w_per_m_k": 0.28, "at_high_temperature_w_per_m_k": 0.29}, "thermodynamics": {"method": "Our harmonic sums over the same r²SCAN+rVV10 modes of our DFT code, at constant volume.", "known_error": "They weren't checked against measurements. They leave out anharmonicity, expansion, the glass transition and the configurational entropy.", "heat_capacity_j_per_g_k": {"100 K": 0.222, "150 K": 0.272, "200 K": 0.3, "250 K": 0.316, "300 K": 0.326, "400 K": 0.336, "500 K": 0.342, "600 K": 0.345}, "vibrational_entropy_at_300_k_j_per_k_and_mole_of_atoms": 37.9, "zero_point_energy_mev_per_atom": 31.7}, "vibrations": {"method": "Our sums over the same harmonic r²SCAN+rVV10 modes and Allen–Feldman diffusivities of our DFT code, with the cells pooled. A participation ratio is 1 where all atoms share a mode's energy equally.", "known_error": "They weren't checked against measurements. In four cells of various glasses, VASP's wavenumbers agreed within about 5 cm⁻¹ (root mean square). So small a cell describes the lowest band poorly, and overstates a localised mode's participation ratio.", "columns": ["per cent of the modes", "their mean diffusivity in mm²/s", "per cent of the conductivity at 300 K", "their mean participation ratio at Γ", "per cent of the infrared intensity at Γ, by the Born charges of cells 1, 2, 3, 4 and 5"], "by_wavenumber_per_cm": {"0 to 50": [13.6, 0.327, 41.4, 0.41, 0.9], "50 to 100": [23.2, 0.165, 35.4, 0.41, 4.2], "100 to 150": [15.9, 0.087, 12.5, 0.32, 7.0], "150 to 200": [9.1, 0.031, 2.5, 0.14, 10.1], "200 to 250": [10.5, 0.019, 1.7, 0.1, 13.1], "250 to 300": [11.2, 0.039, 3.5, 0.14, 23.0], "300 to 350": [6.8, 0.029, 1.5, 0.09, 16.7], "350 to 400": [7.9, 0.024, 1.3, 0.06, 20.9], "400 to 450": [1.7, 0.009, 0.1, 0.04, 4.0]}}, "dielectric_response": {"method": "Perturbation theory in r²SCAN+rVV10 by our DFT code, on one shifted k-point, with the ions' part from the harmonic modes at Γ. One soft mode can dominate that part in a cell, so these are medians over cells 1, 2, 3, 4 and 5.", "known_error": "These weren't checked against measurements, and defect levels in a quenched cell's gap can inflate them. In 99 chalcogenide cells the electronic constant was a median 6% above that of a method in VASP, and the static one 9%.", "electronic_dielectric_constant": 6.2, "static_dielectric_constant": 9.91, "mean_born_charges_e": {"Ge": 2.57, "S": -1.56, "Sb": 2.74, "Se": -1.21}}, "run_times": ["r²SCAN+rVV10 relaxation, perturbation theory with a field and Allen–Feldman sums in our DFT code, 5 runs (95 to 101 atoms): 647 to 1,015 s each on 16 vCPUs (AMD EPYC).", "r²SCAN+rVV10 relaxation, perturbation theory and Allen–Feldman sums in our DFT code (101 atoms): 753 s on 16 vCPUs (AMD EPYC)."]}